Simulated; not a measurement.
{"formula": "TaAl3", "space_group": "Pmmn", "property": "orbital make-up of the electronic states", "method": {"name": "r²SCAN, with Löwdin's projections of the states", "program": "our DFT code", "known_error": "In our tests on 61 crystals, our DFT code and VASP agreed within 0.05 eV on a centre and 1 point on a share nine times in ten, but another choice of orbitals often changes a share by 10 to 60% of itself, and typically moves a centre by 0.1 eV, or by 0.3 for an early metal's d and 0.7 for a metal's p."}, "notes": ["Our DFT code projects the states on free atoms' orbitals, made orthogonal by Löwdin's method, and our own script averages over energy, so counts and shares are approximate.", "A shell's centre is the mean energy of the middle 80% of its filled states, over all its element's atoms, and its marks are the means around their 10% and 90% points. Its count includes its share of the bonds, so a formally empty shell has one too.", "Energies are from the Fermi level, and states are counted down to −17 eV. A shell may have gaps between its marks, so its centre is a mean and needn't be a level. Weight in a distant band can pull a mark far out, and the centre too.", "Densities of states are of both spins, and are converged to about 5%, except beside narrow peaks and in dips. Those at the Fermi level are averaged over about 0.1 eV, so beside a steep edge they take in its tail.", "The rest of the states lies in shells that aren't named, such as most elements' outer s, or in no orbital, as between the atoms. Most metals' empty p shells aren't projected on, so their neighbours' counts and shares take in part of that weight.", "These states are calculated without spin–orbit coupling, which would split Ta 5d."], "caution": "The crystal's structure or ground state is in some doubt; see the notes after the results.", "structure": {"origin_choice": 2, "cell": {"a": 5.399, "b": 13.81, "c": 5.044}, "sites": [["Ta", "2a", 0.25, 0.25, 0.0806], ["Ta", "4e", 0.25, 0.5819, 0.6444], ["Al", "2b", 0.25, 0.75, 0.9395], ["Al", "4e", 0.25, 0.0831, 0.36], ["Al", "4f", 0.0006, 0.25, 0.5649], ["Al", "8g", 0.0009, 0.583, 0.1438]], "relaxed_in": "r²SCAN", "starting_structure": "a calculated one from the Alexandria database"}, "values": {"filled_shells": {"Ta 5d": {"electrons_per_atom": 4.5, "centre_eV": -2.35, "lower_mark_eV": -5.6, "upper_mark_eV": -0.5}, "Al 3p": {"electrons_per_atom": 2.1, "centre_eV": -4.17, "lower_mark_eV": -8.4, "upper_mark_eV": -1.4}}, "states_at_the_fermi_level_per_eV_per_atom": 0.047, "mean_states_per_eV_per_atom_in_ranges_from_the_fermi_level": {"−1.5 to 0 eV": 0.39, "−0.3 to 0 eV": 0.21, "0 to 0.3 eV": 0.037, "0 to 1.5 eV": 0.36}, "shares_at_the_fermi_level_percent": {"Ta 5d": 70, "Al 3p": 21, "the rest": 9}, "states_at_the_fermi_level_per_eV_per_atom_of_its_element": {"Ta 5d": 0.13, "Al 3p": 0.013}}, "ground_state": {"method": "r²SCAN", "program": "our DFT code", "energy_above_hull_meV_per_atom": 34, "magnetic_order": "none"}, "notes_on_the_results": {"notes": ["Within 1.5 eV of the Fermi level the density of states, per eV and atom and averaged over about 0.1 eV, is highest (0.68) at the upper end of that range. Within 1.5 eV of the Fermi level it is lowest (0.032) at +0.10 eV.", "The remaining notes are on the crystal's structure and ground state.", "The crystal lies 34 meV per atom above another structure of this formula, a measured one (COD 4312726) in space group I4/mmm.", "The ground state's bands, in r²SCAN, touch or overlap only slightly, and that functional can close a real gap."]}, "run_times": {"this_property": ["Our DFT code, r²SCAN single point with density of states (24 atoms, 147 k-points, 780-point k-mesh for the density of states): 44 s on 16 vCPUs (AMD EPYC)."]}}